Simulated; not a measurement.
{"formula": "Mg2Al2S5", "space_group": "P-3m1", "property": "point defect", "of": {"defect": "Ni on Mg's site"}, "method": {"name": "r²SCAN+rVV10 supercell at one k-point, searched from several starting structures in PBEsol, corrected for its size, and set against HSE06's band edges", "program": "VASP 6.6.1, with our DFT code for the band edges and the permittivity, and pydefect 0.10.1 for the correction", "known_error": "Twenty-nine levels of Ti to Cu, nearly all in tetrahedral semiconductors, were 0.2 eV from measured ones on average, but both in gaps of over 3.5 eV were 0.8 too high; formation energies were 0.5 eV off for Schottky and Frenkel pairs, nearly all in halides, and a like calculation of neutral oxygen vacancies was 0.8 eV off."}, "notes": ["Charges from +2 to −2 were calculated, in a supercell of 63 atoms whose images lie 9.7 Å apart. There, at one mean-value k-point, away from Γ, VASP relaxed 27 defect structures with PBEsol, and then, with r²SCAN+rVV10, the best at each charge that the defect held. A relaxation stops, often at its first step in the second functional, once it is predicted to gain under 4 meV more in the first or 8 meV in the second, and that gain is counted. One that runs out of steps may have up to 50 meV left. The size correction (after Kumagai and Oba) uses a static permittivity of 6.6 to 9.6 by axis.", "Where Ni has a partly filled d or f shell, its levels are less sure, since r²SCAN misplaces such a shell.", "The remaining notes are on the crystal's structure and ground state.", "The gap in r²SCAN+rVV10 is typically 20 to 30% too narrow, by our tests."], "structure": {"cell": {"a": 3.683, "c": 15.205}, "sites": [["Mg", "2d", "1/3", "2/3", 0.0992], ["Al", "2d", "1/3", "2/3", 0.6692], ["S", "1a", 0, 0, 0], ["S", "2d", "1/3", "2/3", 0.3934], ["S", "2d", "1/3", "2/3", 0.811]], "relaxed_in": "r²SCAN+rVV10", "starting_structure": "a calculated one, made by putting other elements into a structure from the Materials Project or the Crystallography Open Database and relaxing it with the learned potential PET-OMat"}, "values": {"host_band_gap_eV": 2.94, "stable_charges": [2, 1, 0, -1], "transition_levels": [{"charges": "+2/+1", "above_valence_band_eV": 0.35, "below_conduction_band_eV": 2.59}, {"charges": "+1/0", "above_valence_band_eV": 0.59, "below_conduction_band_eV": 2.35}, {"charges": "0/-1", "above_valence_band_eV": 2.88, "below_conduction_band_eV": 0.06}], "formation_energy_with_fermi_level_at_valence_band_top_eV": {"+2": -0.61, "+1": -0.27, "0": 0.32, "-1": 3.2, "-2": 6.58}, "formation_energy_with_fermi_level_in_mid_gap_eV": 0.32, "growth_for_these_energies": {"favours_the_defect": "most", "chemical_potentials_from_elements_at_0_K_eV": {"Ni": -0.2, "Mg": -2.58}, "in_equilibrium_with": ["the phases into which the crystal would decompose, in its place", "solid MgS from the Materials Project", "solid NiS"]}, "unpaired_electrons": {"+2": 0, "+1": 1, "0": 2, "-1": 1}, "capture_of_a_carrier": {"charge_before": 1, "captures": "electron", "zero_phonon_line_eV": 2.35, "relaxation_energy_eV": 0.64, "mean_phonon_energy_meV": 37, "huang_rhys_factor": 17.3, "classical_barrier_to_nonradiative_capture_eV": 1.15, "emission_peak_if_radiative_eV": 1.71, "emission_width_at_300_K_eV": 0.46}}, "ground_state": {"method": "r²SCAN+rVV10", "program": "our DFT code", "energy_above_hull_meV_per_atom": 29, "magnetic_order": "none"}, "notes_on_the_results": {"notes": ["Aligned by the mean electrostatic potential, HSE06's valence-band top lies 0.41 eV below r²SCAN+rVV10's, and its conduction-band bottom 0.09 eV above r²SCAN+rVV10's, whose gap is 2.44 eV with the supercell's settings. Unless it is said below, a deep level stays put while those edges move, so its depth changes by that edge's shift.", "At a charge of 0, with two unpaired electrons and 81% of the atoms' spin on one Ni, it has 6 S at 2.40 to 2.56 Å, where Mg had 6 S at 2.53 to 2.61 Å. At a charge of −1, with one unpaired electron and 82% of the atoms' spin on one Ni, it has 6 S at 2.39 to 2.67 Å, where Mg had 6 S at 2.53 to 2.61 Å. At a charge of +1, with one unpaired electron and 77% of the atoms' spin on one Ni, it has 6 S at 2.31 to 2.62 Å, where Mg had 6 S at 2.53 to 2.61 Å. At a charge of +2, it has 6 S at 2.33 Å, where Mg had 6 S at 2.53 to 2.61 Å.", "At a charge of −2 it or the atoms near it can rearrange, but the best such structure that was found misses being stable by 0.44 eV where it comes nearest: it has 4 S at 2.21 to 2.49 Å and 2 Mg at 2.49 Å, where Mg had 6 S at 2.53 to 2.61 Å (of which 3 S are now 4.14 to 4.57 Å away), and lies 2.4 Å off the site.", "These energies put the crystal 29 meV per atom above its competing phases of other formulas, which is within the functional's error, so it is taken as level with them, which narrows the chemical potentials' range or fixes them.", "At a charge of +1 the defect can capture an electron from the conduction-band bottom, which frees 2.35 eV. The atoms then move, by 2.6 amu^½ Å in mass-weighted distance, and give 0.64 eV to phonons, so the emission peaks at 1.71 eV. Of that relaxation, 0.17 eV is the correction for the cell's size, mostly for the ions' polarisation beyond it. The motion and its forces are only those within the cell. By the forces that set off that motion, the phonons' mean energy is 37 meV, and so the Huang–Rhys factor is 17. That makes the band 0.36 eV wide at half its height in the cold, and 0.46 eV at 300 K. The two states' parabolas cross 1.2 eV up, which is the classical barrier to capture without light. Any error in HSE06's gap passes into these energies. Stiff modes rule the phonons' mean energy, so the Huang–Rhys factor is a lower bound. This isn't the light of a transition within Ni's own d or f shells, which wasn't calculated. In our tests in GaN, this method's emission peaks were 0.15 to 0.9 eV too low.", "With the Fermi level less than 0.31 eV above the valence-band top its energy is below zero, so it would form until it had pushed the Fermi level back.", "The level (+2/+1) lies inside r²SCAN's own valence band, and would leave the gap if it moved with that edge to HSE06's. The level (0/−1) lies inside r²SCAN's own conduction band, and would leave the gap if it moved with that edge to HSE06's. The level (0/−1) lies so near the conduction-band bottom that the charge −1 may not be stable. An electron that might trap itself beside it wasn't sought. Only the nearest neighbours are listed, so longer bonds may be left out. HSE06 often makes so wide a gap too narrow, by a few tenths of an eV or, in the widest, by over 2 eV, so levels may lie further from one edge or both than is given, and one just inside the true gap may be missed. The edges' error also passes into the formation energies of charged states, and of those with a shallow or localised carrier."]}, "run_times": {"this_property": ["Our DFT code, r²SCAN single point, 2 runs (9 atoms): 6 s (300 k-points) and 8 s (72 k-points) on 4 vCPUs (AMD EPYC).", "Our DFT code, r²SCAN single point with band energies, 2 runs (9 atoms, 72 k-points): 7 s (bands at 26 k-points) and 11 s (bands at 74 k-points) on 4 vCPUs (AMD EPYC).", "Our DFT code, HSE06 single point with band energies (9 atoms, 72 k-points, bands at 1 k-point): 22 s on 16 vCPUs (AMD EPYC).", "Our DFT code, r²SCAN single point with band energies (9 atoms, 144 k-points, bands at 4 k-points): 6 s on 4 vCPUs (Intel Xeon 6975P-C).", "Our DFT code, r²SCAN DFPT Γ-point phonons, permittivity and Born charges with their ground state (9 atoms, 144 k-points, further k-points of its own for the field's response): 74 s on 4 vCPUs (Intel Xeon 6975P-C).", "pydefect, finite-size charge corrections, 28 runs: 2 to 3 s each on 4 vCPUs, summing to 63 s.", "Its runs, timed or not, include those on the perfect crystal, and any on an element, but not those behind its hull of competing phases."]}}